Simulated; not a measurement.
{"formula": "V2GeC", "space_group": "P6_3/mmc", "property": "the elastic constants, and the bulk, shear and Young's moduli", "method": {"name": "small strains, starting from the crystal as relaxed in RPBE", "program": "our DFT code", "run_in": "RPBE", "as_run": ["Our DFT code strained the relaxed crystal, in RPBE."], "in_general": "The cell is strained slightly along each independent direction, its atoms are relaxed, and the elastic constants are read from the stresses, in the ground state's own method and magnetic order. The moduli are Hill's means for a dense polycrystal at 0 K. They say how a perfect crystal gives at first, and nothing of when it yields or breaks. Our DFT code, VASP or ABINIT gives the forces and stresses, and our own scripts fit the constants to them. Outside our DFT code they also relax the atoms, and they correct VASP's stress for its cutoff."}, "notes": ["Our DFT code strained the relaxed crystal, in RPBE."], "structure": {"cell": {"a": 3.023, "c": 12.306}, "sites": [["V", "4f", "1/3", "2/3", 0.5872], ["Ge", "2c", "1/3", "2/3", 0.25], ["C", "2a", 0, 0, 0]], "relaxed_in": "RPBE", "starting_structure": "a calculated one from the Materials Project"}, "values": {"bulk_modulus_in_GPa": 172, "shear_modulus_in_GPa": 98, "Young's_modulus_in_GPa": 247}, "notes_on_the_results": {"notes": ["Elastic constants in GPa (atoms relaxed under strains of about 2%, x along a and y in the plane of a and b): C₁₁ = 282, C₁₂ = 111, C₁₃ = 123, C₃₃ = 269, C₄₄ = 129.", "A polycrystal, by Hill's mean: bulk modulus 172 GPa, shear modulus 97.8 GPa, Young's modulus 247 GPa, Poisson's ratio 0.26."]}, "run_times": {"this_calculation": ["Our DFT code, RPBE relaxation in a fixed cell for the elastic constants, 4 runs (8 atoms, 2,904 k-points): from 10 s (3 steps) to 54 s (5 steps) on 16 vCPUs, summing to 2.0 min."]}}